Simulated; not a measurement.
{"formula": "YZrPd6", "space_group": "P4/mmm", "property": "electric field gradients and quadrupole couplings", "method": {"name": "r²SCAN", "program": "our DFT code", "known_error": "In our tests on 74 crystals, 83 quadrupole couplings of various elements lay typically 10% from the measured ones, and within 25% four times in five, though small ones can be far off."}, "notes": ["The gradients are for atoms at rest. Vzz is the tensor's principal value of largest size. A coupling is the size of eQVzz/h, for the isotope's tabulated quadrupole moment Q (Stone, IAEA, INDC(NDS)-0833, 2021). A site's number counts its element's sites in the structure's order."], "caution": "Some of these results are doubtful; see the notes after them.", "values": {"sites": {"Y": {"Vzz_1e21_V_per_m2": 0.58, "asymmetry": 0.0}, "Zr": {"Vzz_1e21_V_per_m2": -0.63, "asymmetry": 0.0, "isotope": "91Zr", "quadrupole_coupling_size_MHz": 2.69, "highest_NQR_line_MHz": 0.808}, "Pd1": {"Vzz_1e21_V_per_m2": -10.6, "asymmetry": 0.0, "Vzz_axis": "along c", "isotope": "105Pd", "quadrupole_coupling_size_MHz": 168, "highest_NQR_line_MHz": 50.5}, "Pd2": {"Vzz_1e21_V_per_m2": -9.64, "asymmetry": 0.0, "Vzz_axis": "along c", "isotope": "105Pd", "quadrupole_coupling_size_MHz": 154, "highest_NQR_line_MHz": 46.1}, "Pd3": {"Vzz_1e21_V_per_m2": -10.1, "asymmetry": 0.03, "Vzz_axis": "at right angles to c", "isotope": "105Pd", "quadrupole_coupling_size_MHz": 161, "highest_NQR_line_MHz": 48.4}}}, "structure": {"cell": {"a": 4.041, "c": 8.101}, "sites": [["Y", "1a", 0, 0, 0], ["Zr", "1b", 0, 0, 0.5], ["Pd", "1c", 0.5, 0.5, 0], ["Pd", "1d", 0.5, 0.5, 0.5], ["Pd", "4i", 0, 0.5, 0.2596]], "relaxed_in": "r²SCAN", "starting_structure": "a calculated one from the Alexandria database"}, "ground_state": {"method": "r²SCAN", "program": "our DFT code", "energy_above_hull_meV_per_atom": 0, "magnetic_order": "none"}, "notes_on_the_results": {"notes": ["By Löwdin's projections, Pd1's d orbitals hold 9.37 electrons, and dxy + dx²−y² − (dxz + dyz)/2 − dz² is −0.02, with z along the axis of Vzz; Pd2's d orbitals hold 9.31 electrons, and dxy + dx²−y² − (dxz + dyz)/2 − dz² is −0.07, with z along the axis of Vzz; Pd3's d orbitals hold 9.33 electrons, and dxy + dx²−y² − (dxz + dyz)/2 − dz² is −0.04, with z along the axis of Vzz. These counts move charge from anions to cations, so they compare only between sites with like neighbours, and to about 0.03 electron. A positive imbalance makes Vzz more positive, but uneven p orbitals, which aren't counted, often outweigh it.", "The gradient at Pd1, Pd2 and Pd3 is what is left of large parts that cancel. In our repeats of gradients over 0.3 × 10²¹ V/m² that passed our other checks, our DFT code's and VASP's sizes differed by over a quarter at 3 of 36 sites of Pd and 12 of 55 of Pt.", "At Y and Zr, a coarser mesh of k-points may change the gradient by up to a quarter, or by 0.04 × 10²¹ V/m² where it is small."]}, "run_times": {"this_property": ["Our DFT code, r²SCAN single point with electric field gradients (8 atoms, 2,744 k-points): 16 s on 16 vCPUs (AMD EPYC).", "Our DFT code, r²SCAN single point with electric field gradients (8 atoms, 1,440 k-points): 32 s on 4 vCPUs (AMD EPYC).", "Our DFT code, r²SCAN single point (8 atoms, 648 k-points): 23 s on 4 vCPUs (AMD EPYC).", "Together these used 7.9 vCPU-minutes."]}}